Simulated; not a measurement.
{"formula": "Ag6VF12", "space_group": "R-3", "property": "orbital make-up of the electronic states", "method": {"name": "r²SCAN, with Löwdin's projections of the states", "program": "our DFT code", "known_error": "In our tests on 61 crystals, our DFT code and VASP agreed within 0.05 eV on a centre and 1 point on a share nine times in ten, but another choice of orbitals often changes a share by 10 to 60% of itself, and typically moves a centre by 0.1 eV, or by 0.3 for an early metal's d and 0.7 for a metal's p."}, "notes": ["Our DFT code projects the states on free atoms' orbitals, made orthogonal by Löwdin's method, and our own script averages over energy, so counts and shares are approximate.", "A shell's centre is the mean energy of the middle 80% of its filled states, over all its element's atoms, and its marks are the means around their 10% and 90% points. Its count includes its share of the bonds, so a formally empty shell has one too.", "What a shell has below the lowest energy that is counted, as in the 2s bands of N, O and F, is left out, so its count can be short.", "Energies are from the valence-band top, and states are counted down to −12 eV. A shell may have gaps between its marks, so its centre is a mean and needn't be a level. Weight in a distant band can pull a mark far out, and the centre too.", "The shares of the highest filled and the lowest empty state are means over any states that are degenerate with them. Those within 0.3 eV can differ, since a flatter band nearby can outweigh that state.", "The rest of the states lies in shells that aren't named, such as most elements' outer s, or in no orbital, as between the atoms. Most metals' empty p shells aren't projected on, so their neighbours' counts and shares take in part of that weight.", "The remaining notes are on the crystal's structure and ground state.", "r²SCAN can choose the wrong magnetic order, or give one to a crystal that really has none."], "caution": "The crystal's structure or ground state is in some doubt; see the notes after the results.", "structure": {"cell": {"a": 10.059, "c": 9.726}, "sites": [["Ag", "18f", 0.0363, 0.2471, 0.6485], ["V", "3a", 0, 0, 0], ["F", "18f", 0.0169, 0.2276, 0.3947], ["F", "18f", 0.0501, 0.1683, 0.8949]], "relaxed_in": "r²SCAN", "starting_structure": "a calculated one from the Alexandria database"}, "values": {"filled_shells": {"Ag 4d": {"electrons_per_atom": 9.7, "centre_eV": -1.54, "lower_mark_eV": -3.7, "upper_mark_eV": -0.6}, "V 3d": {"electrons_per_atom": 2.7, "centre_eV": -5.39, "lower_mark_eV": -6.8, "upper_mark_eV": -0.1}, "F 2p": {"electrons_per_atom": 5.6, "centre_eV": -4.57, "lower_mark_eV": -6.2, "upper_mark_eV": -2.3}}, "shares_within_0.3_eV_of_the_valence_band_top_percent": {"Ag 4d": 62, "F 2p": 26, "V 3d": 8, "the rest": 5}, "shares_within_0.3_eV_of_the_conduction_band_bottom_percent": {"Ag 4d": 36, "V 3d": 34, "F 2p": 26, "the rest": 4}, "shares_of_the_highest_filled_state_percent": {"Ag 4d": 50, "F 2p": 23, "V 3d": 21, "the rest": 6}, "shares_of_the_lowest_empty_state_percent": {"Ag 4d": 63, "F 2p": 26, "V 3d": 4, "the rest": 7}}, "ground_state": {"method": "r²SCAN", "program": "our DFT code", "energy_above_hull_meV_per_atom": 17, "magnetic_order": "antiferromagnetic"}, "notes_on_the_results": {"notes": ["The remaining notes are on the crystal's structure and ground state.", "Without a U, the gap in r²SCAN of a compound with moments on an open d shell can be several times too narrow."]}, "run_times": {"this_property": ["Our DFT code, r²SCAN single point with density of states (38 atoms, 4×4×4 k-mesh, 7×7×7 k-mesh for the density of states, spin-polarised): 1.9 min on 16 vCPUs (AMD EPYC)."]}}